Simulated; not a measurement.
{"formula": "CuOsO4", "space_group": "P2/c", "property": "magnetic ground state among collinear orders", "method": {"name": "r²SCAN", "program": "dft", "known_error": "On oxides and halides that come out as metals without a U in our tests, it told rightly whether a magnet has a net moment or is an antiferromagnet in 25 of 44, and gave moments to 32 of 38 that have no magnetic order. Its competing phases and elements may have used any of our builds. Put on one zero, their energies agreed within 0.13 meV per atom in nine of ten, but about one magnetic run in fifty ended in another state."}, "notes": ["The moments are spins alone, and a site's is that within a sphere whose radius is about 0.4 of its atom's shortest bond. That holds only a third to three quarters of a 4d or 5d ion's spin.", "A label such as O1 counts that element's sites, in the structure's order.", "The values with spin–orbit coupling rest on a further run, with no atom moved and the spins started along c. All the others leave it out.", "The polarisation is averaged over about 0.1 eV.", "r²SCAN binds monovalent Cu in oxides too weakly against divalent Cu and the metal, by about 0.1 eV for each Cu atom in our test against measurement. So it makes Cu₂O unstable against CuO and Cu, though the real one is stable.", "Without a U, r²SCAN can turn an insulating oxide or halide with moments into a metal.", "The magnetic orders were compared without spin–orbit coupling, which is strong on Os, and can change which is lowest.", "r²SCAN can give a metal moments that are too large, or that the real one lacks, and can choose the wrong order."], "caution": "Some of these results are doubtful; see the notes after them.", "values": {"magnetic_order": "ferrimagnetic", "kind_of_order_is_decided_in_this_method": true, "net_moment_μB_per_formula_unit": 0.96, "magnetisation_T": 0.18, "site_moments_μB": {"Cu": -0.29, "Os": 0.55, "O1": 0.09}, "spin_polarisation_at_fermi_level_percent": 70, "with_spin_orbit": {"sizes_of_spin_moments_μB": {"Cu": 0.27, "Os": 0.46}, "net_spin_moment_μB_per_formula_unit": 0.78}, "without_it_on_the_same_k_points": {"sizes_of_spin_moments_μB": {"Cu": 0.29, "Os": 0.55}, "net_spin_moment_μB_per_formula_unit": 0.96}, "list_of_orders": [{"order": "the ground state's order (spins opposed in none of the Cu–Cu pairs at 3.08 Å, none of the Os–Os pairs at 3.10 Å, all of the Cu–Os pairs at 3.42 Å, all at 3.58 Å, none of the Os–Os pairs at 4.48 Å and none at 4.53 Å)", "energy_meV_per_magnetic_atom": 0}, {"order": "spins opposed in all of the Cu–Cu pairs at 3.08 Å, none of the Os–Os pairs at 3.10 Å, all of the Cu–Os pairs at 3.42 Å, none at 3.58 Å, all of the Os–Os pairs at 4.48 Å and none at 4.53 Å (0.4 μB on Os)", "energy_meV_per_magnetic_atom": 10.2}, {"order": "spins opposed in none of the Os–Os pairs at 3.10 Å, all at 4.48 Å and all at 4.53 Å (no moment on Cu and 0.4 μB on Os)", "energy_meV_per_magnetic_atom": 14.7}]}, "structure": {"cell": {"a": 4.534, "b": 5.586, "c": 4.966, "beta": 92.43}, "sites": [["Cu", "2e", 0, 0.1637, 0.25], ["Os", "2f", 0.5, 0.6666, 0.25], ["O", "4g", 0.2374, 0.1269, 0.5967], ["O", "4g", 0.2797, 0.3906, 0.0672]], "relaxed_in": "r²SCAN", "starting_structure": "a calculated one, made by putting other elements into a structure from the Materials Project or the Crystallography Open Database and relaxing it with the learned potential PET-OMat"}, "ground_state": {"method": "r²SCAN", "program": "dft", "energy_above_hull_meV_per_atom": 16}, "notes_on_the_results": {"notes": ["By their coarse meshes of k-points, the list's energies can be several meV off.", "Spins are parallel out to 3.10 Å, and opposed in all of the Cu–Os pairs at 3.42 Å and in all at 3.56 Å.", "This is the lowest state found from 27 collinear starts. The list's distances and energies, per Cu or Os atom, are from rougher runs with fewer k-points, on the structure relaxed from parallel spins. Some spins of a parallel start turned over by themselves, so there is no relaxed parallel state to compare with. The list leaves out further states, from +19.3 up.", "It isn't a half-metal: the minority spin has a gap of 0.34 eV, but the Fermi level lies 0.12 eV above it.", "Spin–orbit coupling takes the ground state's density of states at the Fermi level from 0.31 to 0.43 per eV per atom."]}}